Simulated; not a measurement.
{"formula": "Ba4Bi2O", "space_group": "I4mm", "property": "point defect", "of": {"defect": "interstitial Ba"}, "method": {"name": "r²SCAN+rVV10 supercell at one k-point, searched from several starting structures in PBEsol, relaxed in VASP, given its energies by single points in our DFT code, corrected for its size, and set against HSE06's band edges", "program": "VASP 6.6.1 for the supercells' structures, with our DFT code for their energies, our DFT code for the band edges and the permittivity, and pydefect 0.10.1 for the correction", "known_error": "This sort of defect wasn't checked systematically, but donors' levels deeper than 0.1 eV were 0.4 eV from measured ones on average, and anion vacancies' 0.6 eV; formation energies were 0.5 eV off for Schottky and Frenkel pairs, nearly all in halides, and a like calculation of neutral oxygen vacancies was 0.8 eV off. All those tests but the oxygen vacancies' had VASP's energies for the supercells, and not our DFT code's. The cells weren't relaxed again in our DFT code, which would usually change the energies only slightly."}, "notes": ["Charges from +2 to −2 were calculated, in a supercell of 56 atoms whose images lie 10.5 Å apart. There, at one mean-value k-point, away from Γ, VASP relaxed 13 defect structures with PBEsol, and then, with r²SCAN+rVV10, the best at each charge that the defect held. A relaxation stops, often at its first step in the second functional, once it is predicted to gain under 4 meV more in the first or 8 meV in the second, and that gain is counted. One that runs out of steps may have up to 50 meV left. The size correction (after Kumagai and Oba) uses a static permittivity of 19 to 24 by axis.", "Only its likeliest places were calculated, so a lower one may have been missed. Only the nearest neighbours are listed, so longer bonds may be left out.", "The remaining notes are on the crystal's structure and ground state.", "The ground state's two gaps alone don't show whether spin–orbit coupling has inverted the bands.", "Without spin–orbit coupling, the gap in r²SCAN+rVV10 of a compound of Pb, Bi or Po can be far wider than the real one, as it is in PbTe and Bi₂Te₃.", "With spin–orbit coupling a gap in r²SCAN+rVV10 is usually too narrow, unless the bands are inverted, so it needn't be nearer the real one than the gap without."], "caution": "Some of these results are doubtful; see the notes after them.", "structure": {"cell": {"a": 5.26, "c": 18.766}, "sites": [["Ba", "2a", 0, 0, 0], ["Ba", "2a", 0, 0, 0.3436], ["Ba", "4b", 0, 0.5, 0.1632], ["Bi", "2a", 0, 0, 0.5276], ["Bi", "2a", 0, 0, 0.8023], ["O", "2a", 0, 0, 0.144]], "relaxed_in": "r²SCAN+rVV10", "starting_structure": "a calculated one from the Materials Project"}, "values": {"host_band_gap_eV": 1.07, "stable_charges": [2, 1], "further_charges_may_be_stable": true, "transition_levels": [{"charges": "+2/+1", "above_valence_band_eV": null, "below_conduction_band_eV": null}], "formation_energy_with_fermi_level_at_valence_band_top_eV": {"+2": -0.66, "+1": null}, "formation_energy_with_fermi_level_in_mid_gap_eV": 0.41, "growth_for_these_energies": {"favours_the_defect": "most", "chemical_potentials_from_elements_at_0_K_eV": {"Ba": 0.0}, "in_equilibrium_with": ["elemental Ba"]}, "opposite_growth": {"chemical_potentials_from_elements_at_0_K_eV": {"Ba": -1.82}, "in_equilibrium_with": ["solid Ba₁₁Bi₁₀ (structure by analogy)", "solid Ba₂BiO from our own calculations"], "adds_to_formation_energy_eV": 1.82}}, "ground_state": {"method": "r²SCAN+rVV10", "program": "our DFT code", "energy_above_hull_meV_per_atom": 0, "magnetic_order": "none"}, "notes_on_the_results": {"notes": ["Aligned by the mean electrostatic potential, HSE06's valence-band top lies 0.18 eV below r²SCAN+rVV10's, and its conduction-band bottom 0.12 eV above r²SCAN+rVV10's, whose gap is 0.78 eV with the supercell's settings. These values leave out spin–orbit coupling, which narrows the ground state's gap by 0.52 eV. Unless it is said below, a deep level stays put while those edges move, so its depth changes by that edge's shift.", "The formation energies and levels are from single points in our DFT code with r²SCAN+rVV10, at the same k-point, on the structures that VASP relaxed: the perfect cell's and the defect's at charges of +2, +1, 0 and −1. The elements' energies are our DFT code's too, as the chemical potentials are. The structures, the spins, the orbitals that decide which states count, the trapped electron's binding and the band masses are VASP's. So are r²SCAN's own gap and band edges above. Any other structure's energy is VASP's, plus the two codes' difference at the nearest of those charges.", "The level (+2/+1) isn't settled: at a charge of +1, the search for a trapped electron found only one that has at most a quarter of its orbital on any one atom, and whose depth this method can't give. It isn't known whether the defect can turn negative.", "At a charge of +2, it has 4 Bi at 3.36 Å and 4 Ba at 3.44 to 3.49 Å.", "These further numbers aren't settled. A state at a charge of +1 isn't counted, since a carrier might trap itself more deeply. If it is counted, then by r²SCAN+rVV10's own states, at +2, +1, 0, −1 and −2, (+2/+1) lies 0.04 eV below the conduction-band bottom, and (+1/0) lies 0.23 eV inside the conduction band. At a charge of +1 the search for a trapped electron found one that is bound by 0.10 eV, but only 16% of it lies on its leading atom. The distortion that traps the electron costs 0.19 eV, so that its light would peak at 0.79 eV.", "Whether a charge more negative than +1 is stable isn't known, since that turns on an energy that this method can't give.", "These numbers aren't settled, and are only for information. With the Fermi level at the valence-band top, the formation energy came out at 0.38 eV or less at a charge of +1, 1.45 eV or less at 0 and 3.10 eV at −1. A bound isn't a run's energy, but that of the next charge with a weakly bound carrier added.", "O₂ is taken as no richer than at 1000 K and 1 bar, and all else is at 0 K. With the Fermi level less than 0.33 eV above the valence-band top its energy is below zero, so it would form until it had pushed the Fermi level back."]}, "run_times": {"this_property": ["Our DFT code, r²SCAN single point, 2 runs (7 atoms): 6 s (36 k-points) and 18 s (147 k-points) on 4 vCPUs (Intel Xeon).", "Our DFT code, r²SCAN single point with band energies, 2 runs (7 atoms, 100 k-points): 8 s (bands at 3 k-points) and 15 s (bands at 59 k-points) on 4 vCPUs.", "Our DFT code, HSE06 single point with band energies (7 atoms, 75 k-points, bands at 1 k-point): 65 s on 16 vCPUs (AMD EPYC).", "Our DFT code, r²SCAN single point with band energies (7 atoms, 64 k-points, bands at 4 k-points): 9 s on 4 vCPUs (AMD EPYC).", "Our DFT code, r²SCAN DFPT Γ-point phonons, permittivity and Born charges with their ground state (7 atoms, 100 k-points, 600-point k-mesh for the density and further k-points of its own for the field's response): 52 s on 16 vCPUs (AMD EPYC).", "pydefect, finite-size charge corrections, 20 runs: 2 to 10 s each on 4 vCPUs, summing to 57 s.", "Our DFT code, r²SCAN+rVV10 single point, 5 runs (1 k-point): from 46 s (56 atoms) to 1.9 min (57 atoms, spin-polarised, charged cell) on 4 vCPUs (Intel Xeon), summing to 5.8 min.", "Our DFT code, r²SCAN+rVV10 single point with band energies (7 atoms, 64 k-points, bands at 4 k-points): 18 s on 4 vCPUs (Intel Xeon).", "Its runs, timed or not, include those on the perfect crystal, and any on an element, but not those behind its hull of competing phases."]}}